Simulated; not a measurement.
{"material": "amorphous SiO₂/largely crystalline HfO₂ with an oxide layer of 75% Eu and 25% Pr", "family": "dipole layers between amorphous silica and largely crystalline hafnia", "design": {"dopant": "Eu", "codopant": "Pr", "share": 25}, "added_cations_1e14_per_cm2": {"Eu": 5.44, "Pr": 1.81}, "method": "Learned potentials made this structure. NEP89 quenched the two films, and PET-MAD relaxed them, and then, with every mass set to 25 u, melted the middle of the stack at 5000 K, held it at 3200 K for 4.5 ps, cooled it to 1400 K in 9 ps and then to 100 K, and relaxed it. r²SCAN in VASP at 420 eV (PAW, Γ point, dipole correction) then relaxed it for up to 12 steps, towards 0.12 eV/Å. Atoms tagged 0 stayed where the potentials put them, and those tagged 2 moved as one body. A threshold shift is the vacuum step of a blank, which is the same stack with a layer of HfO₂, less this stack's. The learned potential is poor for open 4f shells, so it melted Y in place of Eu, and only the DFT relaxation tells the two apart. There Eu is trivalent, with its 4f electrons held in the core, so their levels are left out of the gap. The learned potential is poor for open 4f shells, so it melted La in place of Pr, and only the DFT relaxation tells the two apart. There Pr is trivalent, with its 4f electrons held in the core, so their levels are left out of the gap. Our DFT code has no PAW file of Eu, Gd or Yb with 4f in the core, so VASP calculated these cells. The undoped ones are our DFT code's.", "check_against_measurements": "This method missed its check: for six elements, differences between mean shifts were 0.32 V off, where 0.25 was allowed and predicting no change gives 0.44. That supports a large change's direction, and not its size. The other quantities are unchecked. No measured shift was compared for Eu. No measured shift was compared for Pr.", "limits": "There is no silicon channel, gate metal or fixed charge, and the layer was put at the interface by hand. The potentials have no explicit long-range electrostatics. PET-MAD's energies favour large dipoles more than r²SCAN's do, so it probably exaggerates differences between layers. The slab's free faces can set its gap. The melt's height is fixed by an assumed volume for each oxide, which the added thickness mostly repeats.", "note": "This is one small glass. Its step scatters from glass to glass by 0.6 to 1.2 V, depending on the layer, so only the mean of many is a prediction. A state's shares are of its weight inside VASP's PAW spheres, and another division would give other shares.", "caution": "Some of these results are doubtful; see the notes after them.", "zero_of_the_shifts": "The blank only adds HfO₂ to HfO₂, which should shift nothing, yet its vacuum step lies 0.26 ± 0.05 V from that of the stack with no layer, for an unknown cause. So the zero of these shifts is unsure by about that much, and those from the blank were mostly more negative than the measured ones.", "threshold_shift_of_all_cells_V": {"mean": -0.383, "standard_error": 0.066, "cells": 128, "mean_from_the_stack_with_no_layer": -0.118}, "r2SCAN": {"vacuum_step_hafnia_less_silica_eV": -1.668, "slab_gap_eV": 3.974, "highest_filled_state_shares": {"Si": 0.0, "O": 0.91, "Hf": 0.04, "Pr": 0.0, "Eu": 0.05}, "lowest_empty_state_shares": {"Si": 0.0, "O": 0.15, "Hf": 0.85, "Pr": 0.0, "Eu": 0.0}, "threshold_shift_V": -0.127, "largest_force_left_eV_per_angstrom": 0.084, "dopants": {"Eu": {"effective_coordination_number": 5.35, "oxygen_bond_angstrom": 2.3, "share_of_its_oxygens_on_Si": 0.4, "share_of_its_oxygens_on_Hf": 0.68}, "Pr": {"effective_coordination_number": 5.03, "oxygen_bond_angstrom": 2.391, "share_of_its_oxygens_on_Si": 0.27, "share_of_its_oxygens_on_Hf": 0.73}}, "Si_O_Si_bridges": 42, "oxygens_on_one_Si": 12, "O_O_bonds": 0}, "structure_from_the_learned_potentials": {"cell_angstrom": [10.5, 10.5, 29.0], "elements": "Si O O Si O O Si O O O O O O O O O O O Si Si O Si O O O O Si Si O O Si O O Si Si O Si O Si Si O O O O Si Si O O O O O O O Si Si O O O Si Si Si O O Si O O O Si O O O Si O O O O Hf O O O O Hf O O O O Hf O O O O O O Hf O Hf O O Hf O O O O Hf Hf Hf Hf Hf O Hf Hf Hf Hf O Hf Hf Hf O Hf O O O O Hf O Hf O O O O O O O O O O Hf O O Hf O Hf O O O Pr Eu Eu O O O Eu O O Eu O O Eu O O Pr O O Eu", "tags": "00100110100011011001000010011011101100100111100001101101110010010111010111121121111211222212122221221222112121112122112211122111221212221122211211111111111111111111", "positions_angstrom": [[9.808, 4.388, 5.912], [6.827, 3.411, 7.706], [9.054, 4.058, 12.93], [0.954, 9.727, 6.36], [6.502, 7.398, 5.364], [6.239, 4.812, 10.051], [2.95, 4.463, 9.032], [2.878, 5.903, 8.268], [8.649, 7.487, 9.67], [0.759, 0.532, 5.374], [5.803, 4.938, 5.916], [9.678, 7.114, 7.368], [0.691, 1.937, 13.987], [4.98, 0.205, 11.014], [9.866, 4.404, 7.527], [2.928, 8.304, 9.079], [8.882, 9.225, 11.82], [4.779, 7.23, 7.201], [6.358, 0.833, 6.348], [8.876, 0.167, 11.095], [8.28, 4.0, 5.518], [10.03, 7.358, 5.804], [0.396, 3.266, 5.42], [7.738, 0.859, 7.246], [3.708, 1.202, 14.44], [0.888, 8.255, 5.678], [6.811, 3.658, 6.11], [10.1, 7.065, 10.226], [2.489, 9.842, 11.126], [4.859, 0.7, 7.064], [0.109, 4.464, 8.939], [2.387, 7.308, 11.692], [5.47, 2.233, 12.672], [3.263, 0.778, 7.498], [5.847, 3.612, 9.026], [3.232, 3.67, 13.596], [3.914, 7.117, 8.544], [10.159, 9.804, 7.382], [6.01, 1.435, 11.287], [6.037, 6.415, 6.559], [4.265, 3.652, 8.525], [10.12, 0.966, 11.779], [6.029, 2.288, 9.937], [1.532, 3.716, 8.766], [3.815, 2.224, 13.167], [0.844, 1.93, 6.225], [7.196, 6.24, 7.718], [6.655, 10.052, 5.367], [10.175, 5.834, 5.238], [3.082, 1.755, 11.77], [9.7, 3.994, 10.222], [2.39, 1.992, 6.788], [0.536, 8.373, 10.398], [3.413, 0.582, 10.695], [7.415, 8.677, 5.761], [9.881, 6.306, 11.662], [0.419, 6.017, 9.328], [3.202, 0.929, 9.126], [9.21, 0.554, 7.894], [8.287, 7.394, 8.136], [10.311, 0.736, 13.373], [6.299, 2.237, 5.503], [8.869, 8.301, 5.117], [2.18, 8.392, 10.508], [10.222, 1.77, 7.424], [1.007, 4.352, 12.168], [7.482, 0.895, 11.597], [5.73, 6.096, 10.973], [7.6, 8.695, 7.403], [9.001, 0.33, 9.486], [2.43, 9.941, 7.028], [9.976, 4.582, 11.74], [0.643, 9.93, 13.907], [3.748, 7.708, 18.481], [6.389, 5.208, 20.204], [6.296, 9.017, 23.872], [8.263, 0.039, 15.933], [6.812, 9.234, 15.162], [2.798, 9.02, 23.874], [8.391, 3.009, 18.456], [6.238, 7.748, 19.714], [2.897, 5.386, 12.39], [3.093, 2.552, 19.445], [4.543, 6.614, 21.87], [2.653, 5.613, 20.098], [0.626, 3.181, 19.031], [4.541, 2.617, 23.446], [9.794, 6.578, 23.831], [1.045, 9.339, 22.061], [2.795, 3.765, 23.883], [4.674, 5.005, 18.212], [6.292, 1.324, 23.817], [9.349, 7.797, 18.948], [2.795, 10.454, 22.34], [1.037, 1.369, 21.861], [6.297, 10.455, 22.344], [4.541, 1.364, 21.86], [1.206, 8.513, 19.099], [9.796, 10.458, 22.347], [9.796, 9.022, 23.878], [9.726, 5.575, 20.298], [4.546, 9.337, 22.055], [8.045, 1.368, 21.864], [4.546, 7.871, 23.45], [1.334, 1.537, 19.789], [7.853, 1.365, 19.601], [1.042, 2.616, 23.451], [6.562, 4.194, 18.019], [6.29, 3.765, 23.874], [0.824, 6.589, 19.656], [7.865, 6.678, 19.782], [10.065, 3.186, 17.299], [8.047, 7.871, 23.451], [6.084, 2.492, 19.137], [6.293, 5.205, 22.35], [2.793, 5.206, 22.356], [4.69, 6.479, 19.68], [4.851, 5.66, 12.275], [1.045, 7.873, 23.456], [9.793, 1.326, 23.821], [2.902, 9.649, 16.269], [2.873, 0.053, 20.184], [6.733, 1.322, 15.867], [9.795, 5.208, 22.357], [8.048, 6.617, 21.869], [2.899, 9.418, 18.255], [9.843, 0.483, 20.102], [6.33, 0.21, 20.288], [8.046, 4.091, 22.064], [8.049, 9.34, 22.058], [9.804, 1.45, 16.448], [2.795, 6.578, 23.827], [9.781, 9.155, 16.543], [2.791, 1.323, 23.812], [1.044, 4.092, 22.069], [6.298, 6.575, 23.821], [10.019, 9.616, 18.46], [6.546, 4.085, 16.092], [4.54, 4.088, 22.058], [8.043, 2.619, 23.451], [9.792, 3.768, 23.883], [4.646, 1.246, 19.708], [1.57, 3.098, 16.439], [1.041, 6.619, 21.873], [8.817, 0.72, 14.082], [7.47, 3.08, 14.407], [0.549, 7.812, 13.21], [5.002, 10.48, 15.81], [7.79, 5.799, 17.955], [6.857, 6.999, 11.65], [4.896, 6.94, 9.826], [7.576, 8.221, 13.184], [1.225, 0.4, 18.083], [0.814, 5.71, 17.86], [1.522, 0.801, 15.727], [9.211, 7.357, 14.276], [1.673, 6.131, 14.039], [2.569, 4.259, 18.145], [8.146, 0.043, 18.127], [4.525, 0.208, 18.009], [9.404, 6.699, 16.493], [9.59, 4.383, 15.779], [3.121, 4.676, 10.589], [0.877, 4.055, 14.411]]}, "structure_after_r2SCAN": {"cell_angstrom": [10.5, 10.5, 29.0], "elements": "Si O O Si O O Si O O O O O O O O O O O Si Si O Si O O O O Si Si O O Si O O Si Si O Si O Si Si O O O O Si Si O O O O O O O Si Si O O O Si Si Si O O Si O O O Si O O O Si O O O O Hf O O O O Hf O O O O Hf O O O O O O Hf O Hf O O Hf O O O O Hf Hf Hf Hf Hf O Hf Hf Hf Hf O Hf Hf Hf O Hf O O O O Hf O Hf O O O O O O O O O O Hf O O Hf O Hf O O O Pr Eu Eu O O O Eu O O Eu O O Eu O O Pr O O Eu", "tags": "00100110100011011001000010011011101100100111100001101101110010010111010111121121111211222212122221221222112121112122112211122111221212221122211211111111111111111111", "positions_angstrom": [[9.808, 4.388, 5.912], [6.827, 3.411, 7.706], [9.155, 4.096, 12.944], [0.954, 9.727, 6.36], [6.502, 7.398, 5.364], [6.236, 4.767, 10.045], [2.96, 4.466, 9.045], [2.878, 5.903, 8.268], [8.678, 7.554, 9.652], [0.759, 0.532, 5.374], [5.803, 4.938, 5.916], [9.678, 7.114, 7.368], [0.869, 2.041, 13.852], [4.999, 0.188, 11.027], [9.866, 4.404, 7.527], [2.968, 8.342, 9.047], [8.978, 9.241, 11.843], [4.779, 7.23, 7.201], [6.358, 0.833, 6.348], [8.92, 0.169, 11.087], [8.28, 4.0, 5.518], [10.03, 7.358, 5.804], [0.396, 3.266, 5.42], [7.738, 0.859, 7.246], [3.811, 1.235, 14.381], [0.888, 8.255, 5.678], [6.811, 3.658, 6.11], [10.119, 7.104, 10.205], [2.508, 9.861, 11.132], [4.859, 0.7, 7.064], [0.112, 4.478, 8.937], [2.469, 7.312, 11.604], [5.546, 2.256, 12.629], [3.263, 0.778, 7.498], [5.842, 3.584, 9.014], [3.345, 3.726, 13.534], [3.914, 7.117, 8.544], [10.159, 9.804, 7.382], [6.05, 1.41, 11.255], [6.037, 6.415, 6.559], [4.265, 3.652, 8.525], [10.159, 1.024, 11.705], [6.04, 2.242, 9.898], [1.536, 3.727, 8.794], [3.884, 2.269, 13.12], [0.844, 1.93, 6.225], [7.196, 6.24, 7.718], [6.655, 10.052, 5.367], [10.175, 5.834, 5.238], [3.142, 1.796, 11.734], [9.71, 4.02, 10.23], [2.39, 1.992, 6.788], [0.577, 8.398, 10.365], [3.439, 0.593, 10.689], [7.415, 8.677, 5.761], [9.884, 6.358, 11.644], [0.417, 6.036, 9.314], [3.217, 0.925, 9.124], [9.21, 0.554, 7.894], [8.287, 7.394, 8.136], [10.406, 0.884, 13.301], [6.299, 2.237, 5.503], [8.869, 8.301, 5.117], [2.215, 8.424, 10.468], [10.222, 1.77, 7.424], [1.076, 4.488, 12.105], [7.512, 0.867, 11.59], [5.775, 6.085, 10.924], [7.6, 8.695, 7.403], [8.995, 0.307, 9.478], [2.43, 9.941, 7.028], [10.026, 4.645, 11.722], [0.686, 10.053, 13.856], [3.888, 7.723, 18.438], [6.593, 5.247, 20.134], [6.492, 9.063, 23.77], [8.44, 0.096, 15.868], [7.042, 9.253, 15.096], [2.994, 9.066, 23.772], [8.555, 3.033, 18.422], [6.441, 7.764, 19.576], [2.987, 5.438, 12.371], [3.276, 2.544, 19.333], [4.739, 6.66, 21.767], [2.842, 5.644, 20.036], [0.794, 3.192, 18.973], [4.737, 2.663, 23.343], [9.99, 6.624, 23.728], [1.24, 9.385, 21.958], [2.99, 3.811, 23.781], [4.903, 5.07, 18.157], [6.488, 1.37, 23.714], [9.511, 7.846, 18.853], [2.991, 10.5, 22.238], [1.233, 1.415, 21.758], [6.492, 10.501, 22.241], [4.736, 1.41, 21.758], [1.358, 8.552, 19.03], [9.992, 10.504, 22.244], [9.992, 9.068, 23.776], [9.932, 5.625, 20.206], [4.742, 9.383, 21.952], [8.241, 1.414, 21.762], [4.742, 7.917, 23.348], [1.524, 1.56, 19.702], [8.023, 1.389, 19.518], [1.238, 2.662, 23.348], [6.746, 4.208, 17.948], [6.485, 3.811, 23.771], [1.034, 6.64, 19.59], [8.064, 6.699, 19.692], [10.21, 3.203, 17.264], [8.243, 7.917, 23.349], [6.244, 2.493, 19.021], [6.489, 5.251, 22.247], [2.989, 5.252, 22.254], [4.895, 6.524, 19.598], [4.927, 5.738, 12.272], [1.241, 7.919, 23.353], [9.989, 1.372, 23.719], [3.03, 9.589, 16.212], [3.057, 0.073, 20.106], [6.888, 1.327, 15.816], [9.991, 5.254, 22.255], [8.244, 6.663, 21.766], [3.046, 9.426, 18.187], [10.018, 0.505, 20.019], [6.512, 0.245, 20.2], [8.241, 4.137, 21.961], [8.245, 9.386, 21.956], [9.974, 1.472, 16.422], [2.991, 6.624, 23.724], [9.963, 9.21, 16.461], [2.986, 1.369, 23.709], [1.24, 4.138, 21.966], [6.494, 6.621, 23.719], [10.188, 9.663, 18.376], [6.648, 4.071, 16.045], [4.736, 4.134, 21.956], [8.239, 2.665, 23.348], [9.988, 3.814, 23.78], [4.826, 1.25, 19.61], [1.678, 3.139, 16.369], [1.237, 6.665, 21.77], [8.933, 0.944, 14.05], [7.493, 3.056, 14.285], [0.676, 7.906, 13.179], [5.16, 10.431, 15.716], [7.984, 5.809, 17.881], [6.981, 6.918, 11.531], [4.919, 6.937, 9.806], [7.688, 8.086, 13.168], [1.401, 0.416, 18.023], [1.004, 5.801, 17.783], [1.675, 0.832, 15.646], [9.382, 7.282, 14.279], [1.875, 6.223, 14.006], [2.772, 4.305, 18.031], [8.325, 0.093, 18.033], [4.666, 0.204, 17.926], [9.615, 6.736, 16.525], [9.679, 4.439, 15.816], [3.208, 4.688, 10.587], [0.921, 4.175, 14.388]]}, "notes_on_the_results": {"known_limit": "Where our DFT code holds a lanthanide's 4f shell in the core, it uses pslibrary's PAW files with an added f projector. That projector was set by agreement with VASP, so a repeat in VASP isn't wholly independent. "}, "run_times": ["melt and quench of 2 cells with the learned potential PET-MAD, 64 runs (164 atoms): 2,054 to 5,279 s each on 4 vCPUs (AMD EPYC, Intel Xeon).", "r²SCAN relaxation in VASP, 128 runs (164 atoms): 1,186 to 5,922 s each on 16 vCPUs (AMD EPYC, Intel Xeon).", "HSE06 single point in VASP, 4 runs (164 atoms): 1,214 to 2,394 s each on 16 vCPUs (AMD EPYC)."]}